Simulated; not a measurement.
{"formula": "CeSbTe", "space_group": "P4/nmm", "property": "band gap", "method": {"name": "HSE06, without phonons or spin–orbit coupling", "program": "dft", "known_error": "In our tests HSE06 left no gap in two magnets that are measured to have one of about 1 eV or more."}, "notes": ["The calculation keeps the crystal's symmetry, so it could miss a gap that needs orbitals or charges to order, or atoms to pair.", "The remaining notes are on the crystal's structure and ground state.", "r²SCAN leaves the 4f electron of trivalent Ce at the Fermi level, which can make an insulator a metal. A partly filled 4f shell has several states in r²SCAN, and a calculation can end in one that is up to 0.1 eV per atom above the lowest.", "r²SCAN+rVV10 can give a metal moments that are too large, or that the real one lacks, and can choose the wrong order."], "caution": "Some of these results are doubtful; see the notes after them.", "values": {"band_gap_eV": 0.0}, "structure": {"origin_choice": 2, "cell": {"a": 4.364, "c": 9.408}, "sites": [["Ce", "2c", 0.25, 0.25, 0.2759], ["Sb", "2a", 0.75, 0.25, 0], ["Te", "2c", 0.25, 0.25, 0.6285]], "relaxed_in": "r²SCAN+rVV10", "starting_structure": "a calculated one from the Materials Project"}, "ground_state": {"method": "r²SCAN+rVV10", "program": "dft", "energy_above_hull_meV_per_atom": 0, "band_gap_eV": 0.0, "band_gap_with_spin_orbit_eV": 0.0, "magnetic_order": "antiferromagnetic", "kind_of_order_is_decided_in_this_method": false}, "notes_on_the_results": {"notes": ["HSE06's state is the lower of two that were found with the d or f orbitals filled differently, by 2 meV per atom.", "The remaining notes are on the crystal's structure and ground state.", "The magnetic order is undecided, since the states that were compared may fill their orbitals differently."]}, "run_times": {"this_property": ["HSE06 single point with band energies (12 atoms, 54 k-points, bands at 13 k-points, spin-polarised): 24 min on 16 vCPUs (Intel Xeon).", "HSE06 single point with band energies (12 atoms, 54 k-points, bands at 13 k-points, spin-polarised): 25 min on 32 vCPUs (Intel Xeon).", "PBEsol+U single point, 2 runs (12 atoms, 8 k-points, spin-polarised): 13 to 18 s each on 4 vCPUs (AMD EPYC).", "PBEsol+U search for the lowest filling of the orbitals (12 atoms, 8 k-points, spin-polarised, light settings): 26 s on 4 vCPUs (AMD EPYC).", "Together these used 20 vCPU-hours."]}}